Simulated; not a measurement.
{"formula": "ScAl7N8", "space_group": "Cm", "property": "a dopant's or impurity's charge states, levels and formation energy", "of": {"defect": "W on Sc's site"}, "series": ["Guests on Sc's site in ScAl7N8 (Cm)", "W on Sc's site in different crystals"], "results": {"r²SCAN": {"method": {"name": "r²SCAN supercell at one k-point, searched from several starting structures in PBEsol, corrected for its size, and set against HSE06's band edges, with the energies of the states that are stable or nearly so from a larger supercell of 128 atoms", "program": "VASP 6.6.1 for the supercells and the alignment of the band edges, and our DFT code for the host's permittivities, gap in HSE06 and competing phases, with our own scripts for the search, the relaxations and the size correction", "known_error": "As it's run here, against 33 measured levels of 4d and 5d metals on a site (21 in Si or Ge), this method was 0.18 eV off on average, or 14% of the gap (35% at worst), and mostly too high, where guessing mid-gap is 26% off. Any that it didn't find in the gap (5) count as at its edge. That passed our mark. The tests of the method as it's run here weren't blind: the calculation, and our rules for which values count, were refined after results on those cases had been seen, though nothing was fitted to them. Formation energies were checked only for 8 interstitial 3d metals in Si, and were 0.43 eV (16%) from measured ones on average, and mostly too low.", "formation_energies": "They are VASP's, all lowered by 0.05 eV, which is our DFT code's difference from it on single points at a charge of +1, each with its own elements. That is because VASP's PAW files here are lighter. At a charge of +3 the shifted energy still lies about 0.17 eV above our DFT code's."}, "values": {"host_band_gap_in_HSE06_eV": 5.35, "stable_charges": [3, 2, 1, 0, -1, -2], "transition_levels": [{"charges": "+3/+2", "above_valence_band_eV": 2.03, "below_conduction_band_eV": 3.31}, {"charges": "+2/+1", "above_valence_band_eV": 2.61, "below_conduction_band_eV": 2.73}, {"charges": "+1/0", "above_valence_band_eV": 4.19, "below_conduction_band_eV": 1.15}, {"charges": "0/-1", "above_valence_band_eV": 4.99, "below_conduction_band_eV": 0.36}, {"charges": "-1/-2", "above_valence_band_eV": 5.04, "below_conduction_band_eV": 0.31}], "formation_energy_with_fermi_level_at_valence_band_top_eV": {"+3": -5.86, "+2": -3.83, "+1": -1.22, "0": 2.98, "-1": 7.96, "-2": 13.0, "-3": 18.78}, "formation_energy_with_fermi_level_in_mid_gap_eV": 1.46, "growth_for_these_energies": {"favours_the_defect": "most", "chemical_potentials_from_elements_at_0_K_eV": {"W": 0.0, "Sc": -3.33}, "in_equilibrium_with": ["the phases into which the crystal would decompose, in its place", "N₂ gas at 1000 K and 1 bar", "elemental W", "solid ScN from the Materials Project"]}, "unpaired_electrons": {"+3": 0, "+2": 1, "+1": 2, "0": 3, "-1": null, "-2": null}}, "bader_charges": {"method": "Bader's partition of r²SCAN's density in our DFT code, on VASP's structures and spins, in units of e. They are usually much smaller than formal charges.", "by_the_cell's_charge": {"+3": {"guest": 2.56, "atom_that_it_replaces": 1.87, "nearest_neighbours": [{"element": "N", "count": 4, "mean_charge": -1.96, "in_the_perfect_crystal": -2.34}]}, "+2": {"guest": 2.26, "atom_that_it_replaces": 1.87, "nearest_neighbours": [{"element": "N", "count": 4, "mean_charge": -2.07, "in_the_perfect_crystal": -2.34}]}, "+1": {"guest": 1.94, "atom_that_it_replaces": 1.87, "nearest_neighbours": [{"element": "N", "count": 4, "mean_charge": -2.18, "in_the_perfect_crystal": -2.34}]}, "0": {"guest": 1.49, "atom_that_it_replaces": 1.87, "nearest_neighbours": [{"element": "N", "count": 4, "mean_charge": -2.24, "in_the_perfect_crystal": -2.34}]}, "−1": {"guest": 1.03, "atom_that_it_replaces": 1.87, "nearest_neighbours": [{"element": "N", "count": 4, "mean_charge": -2.29, "in_the_perfect_crystal": -2.34}]}, "−2": {"guest": 0.65, "atom_that_it_replaces": 1.87, "nearest_neighbours": [{"element": "N", "count": 4, "mean_charge": -2.38, "in_the_perfect_crystal": -2.34}]}}}, "second_code": {"method": "Our DFT code repeated the stable states in r²SCAN as single points on VASP's structures and spins, with its own PAW files and its own energies of the elements. It then searched each for a lower electronic state, with the spin free and the atoms held. The structures, the band edges, any change in a larger supercell and any hydrogen-like estimate are taken from the first calculation, so those aren't checked.", "levels_above_valence_band": {"(+3/+2)": {"VASP_eV": 2.03, "dft_eV": 2.13, "difference_as_percent_of_the_gap": 1.9}, "(+2/+1)": {"VASP_eV": 2.61, "dft_eV": 2.68, "difference_as_percent_of_the_gap": 1.3}, "(+1/0)": {"VASP_eV": 4.19, "dft_eV": 4.22, "difference_as_percent_of_the_gap": 0.5}, "(0/−1)": {"VASP_eV": 4.99, "dft_eV": 5.05, "difference_as_percent_of_the_gap": 1.2}, "(−1/−2)": {"VASP_eV": 5.04, "dft_eV": 5.02, "difference_as_percent_of_the_gap": -0.4}}, "formation_energy_from_the_elements_in_mid_gap": {"VASP_eV": 4.84, "dft_eV": 4.79, "difference_as_percent": -1.1}, "search_by_charge": {"+3": "It found no state more than 0.05 eV lower.", "+2": "It found no state more than 0.05 eV lower.", "+1": "It found no state more than 0.05 eV lower.", "0": "It found no state more than 0.05 eV lower.", "−1": "It found no state more than 0.05 eV lower.", "−2": "It found no state more than 0.05 eV lower."}}, "g0w0": {"method": "Our DFT code ran G₀W₀ from r²SCAN, without spin–orbit coupling, on the host's own cell, with a k-mesh of 3×3×3, and on the defect's closed shells, with the supercell's 64 sites and one k-point. A closed shell's quasiparticle gives the level with the atoms held, and our own code corrects that for the cell's size, taking its charge as a point. VASP's energy of the relaxation that follows is added where an electron leaves, and subtracted where one arrives. A level that takes several electrons at once is the mean of its steps. These levels weren't converged in the cell's size or checked against measurements, and a d or f level can depend strongly on the functional from which G₀W₀ starts.", "host's_gap_eV": 5.98, "levels": {"(+3/+2)": {"r²SCAN's_level_as_percent_of_HSE06's_gap": 38, "G₀W₀'s_level_above_its_valence_band_eV": 2.14, "as_percent_of_its_gap": 36, "steps": [{"from_charge": 3, "to_charge": 2, "G₀W₀'s_level_with_the_atoms_held_eV": 2.89, "r²SCAN's_relaxation_energy_eV": 0.8, "change_in_a_larger_supercell_eV": 0.04}]}}}}, "HSE06": {"method": {"name": "HSE06 supercell at one k-point, with the atoms relaxed from where r²SCAN left them after a search in PBEsol, and corrected for its size, with r²SCAN's changes of energy in a larger supercell of 128 atoms", "program": "Our DFT code, after the semilocal runs in VASP 6.6.1, with our own scripts for the search, the relaxations and the size correction", "known_error": "As it's run here, against 33 measured levels of 4d and 5d metals on a site (21 in Si or Ge), this method was 0.12 eV off on average, or 10% of the gap (32% at worst), and mostly too high, where guessing mid-gap is 26% off. Any that it didn't find in the gap (6) count as at its edge. That passed our mark. The tests of the method as it's run here weren't blind: the calculation, and our rules for which values count, were refined after results on those cases had been seen, though nothing was fitted to them."}, "values": {"host_band_gap_eV": 5.35, "stable_charges": [3, 2, 1, 0, -1, -2], "transition_levels": [{"charges": "+3/+2", "above_valence_band_eV": 1.95, "below_conduction_band_eV": 3.4}, {"charges": "+2/+1", "above_valence_band_eV": 2.56, "below_conduction_band_eV": 2.78}, {"charges": "+1/0", "above_valence_band_eV": 4.15, "below_conduction_band_eV": 1.2}, {"charges": "0/-1", "above_valence_band_eV": 4.94, "below_conduction_band_eV": 0.4}, {"charges": "-1/-2", "above_valence_band_eV": 5.0, "below_conduction_band_eV": 0.35}], "capture_of_a_carrier": {"charge_before": 2, "captures": "electron", "zero_phonon_line_eV": 2.78, "relaxation_energy_eV": 0.76, "mean_phonon_energy_meV": 94, "huang_rhys_factor": 8.1, "classical_barrier_to_nonradiative_capture_eV": 1.33, "emission_peak_if_radiative_eV": 2.02, "emission_width_at_300_K_eV": 0.65}}}, "DD-RSH-CAM": {"method": {"name": "DD-RSH-CAM supercell at one k-point, with the atoms relaxed from where r²SCAN left them after a search in PBEsol, and corrected for its size, with r²SCAN's changes of energy in a larger supercell of 128 atoms", "program": "Our DFT code, after the semilocal runs in VASP 6.6.1, with our own scripts for the search, the relaxations and the size correction", "known_error": "As it's run here, against 31 measured levels of 4d and 5d metals on a site (21 in Si or Ge), this method was 0.17 eV off on average, or 13% of the gap (32% at worst), and mostly too high, where guessing mid-gap is 25% off. Any that it didn't find in the gap (6) count as at its edge. That passed our mark. It gave no value for 2 more. The tests of the method as it's run here weren't blind: the calculation, and our rules for which values count, were refined after results on those cases had been seen, though nothing was fitted to them."}, "values": {"host_band_gap_eV": 6.0, "stable_charges": [3, 2, 1, 0, -2], "transition_levels": [{"charges": "+3/+2", "above_valence_band_eV": 2.38, "below_conduction_band_eV": 3.62}, {"charges": "+2/+1", "above_valence_band_eV": 2.96, "below_conduction_band_eV": 3.05}, {"charges": "+1/0", "above_valence_band_eV": 4.68, "below_conduction_band_eV": 1.33}, {"charges": "0/-2", "above_valence_band_eV": 5.52, "below_conduction_band_eV": 0.49}], "capture_of_a_carrier": {"charge_before": 2, "captures": "electron", "zero_phonon_line_eV": 3.05, "relaxation_energy_eV": 0.8, "mean_phonon_energy_meV": 96, "huang_rhys_factor": 8.3, "classical_barrier_to_nonradiative_capture_eV": 1.57, "emission_peak_if_radiative_eV": 2.25, "emission_width_at_300_K_eV": 0.67}}}}, "formation_energy_from_the_elements_in_mid_gap": {"about": "The guest comes from its element at 0 K, and any atom that it replaces returns to its own, so no compound limits their chemical potentials. The Fermi level is in the middle of HSE06's gap, and each method has its own lowest charge there. The elements have r²SCAN's structures and magnetic orders in each method, but for weak moments and moves worth under 0.05 eV, and any change that r²SCAN found in a larger supercell is added in each. Unless it's noted otherwise, the r²SCAN and rev-vdW-DF2 values are VASP's, shifted by our DFT code's difference from it on single points in r²SCAN. The HSE06 value comes from the same code and supercells as its levels, with no dispersion forces. The rev-vdW-DF2 value comes from single points in VASP on r²SCAN's structures and spins, at each charge within 0.5 eV of the lowest in r²SCAN. HSE06's and rev-vdW-DF2's formation energies haven't been checked against measurements. The charge in mid-gap is +1 in r²SCAN, +1 in HSE06, +2 in rev-vdW-DF2. HSE06's value rests on elemental Sc and W, and a hybrid is poorly suited to a metal with partly filled d bands.", "r²SCAN": {"program": "VASP, shifted towards our DFT code", "charge": 1, "energy_eV": 4.79}, "HSE06": {"program": "our DFT code", "charge": 1, "energy_eV": 4.89, "by_charge_with_fermi_level_at_valence_band_top_eV": {"+3": -2.3, "+2": -0.35, "+1": 2.21, "0": 6.37, "−1": 11.31, "−2": 16.3}}, "rev-vdW-DF2": {"program": "VASP, shifted towards our DFT code", "charge": 2, "energy_eV": 4.95}, "agreement": {"on_the_sign": "they agree", "spread_eV": 0.16, "spread_as_percent_of_the_mean_size": 3}}, "explaining_quantities": {"about": "These are for the first supercell, and the charges that came out stable, except those whose energy is only an estimate. Each functional relaxes from the last one's structure, and stops once it's predicted to gain under 8 meV more (16 in r²SCAN, after its first step), so distances may be a few hundredths of an Å off its own minimum, or still the last one's. One k-point can split bonds that should be equal, by as much as 6% for a soft centre in a narrow gap, and so a splitting of that size doesn't show a real distortion. A guest's move off its site may be false too. Orbitals are Kohn–Sham ones at the supercell's one k-point, which misses the band edges, and count from that functional's own valence-band top with no correction for the cell's charge, so they aren't transition levels. The nearest atoms needn't all be bonded.", "host_band_edges_on_r²SCAN's_structure_with_the_mean_potentials_aligned": {"r²SCAN": {"valence_band_top_eV": 0.0, "conduction_band_bottom_eV": 4.67}, "HSE06": {"valence_band_top_eV": -0.62, "conduction_band_bottom_eV": 4.72}}, "host_static_permittivity_in_r²SCAN_principal_values": [8.4, 8.5, 10.1], "r²SCAN": {"moments_and_shares": "within VASP's atomic spheres", "nearest_atoms_of_the_replaced_atom_Å": {"N": [2.03, 2.03, 2.04, 2.07]}, "by_charge": {"+3": {"nearest_atoms_Å": {"N": [1.86, 1.86, 1.87, 1.87]}, "guest_off_its_site_Å": 0.01, "largest_move_of_a_host_atom_Å": 0.19, "the_cell's_moment_μB": 0, "highest_filled_orbital": {"eV": -0.15, "percent_on_the_guest": 0}, "lowest_empty_orbital": {"eV": 2.66, "percent_on_the_guest": 73}}, "+2": {"no_atom_moved_in_this_functional": true, "nearest_atoms_Å": {"N": [1.91, 1.91, 1.95, 1.97]}, "guest_off_its_site_Å": 0.06, "largest_move_of_a_host_atom_Å": 0.14, "the_cell's_moment_μB": 1, "moment_on_the_guest_μB": 0.78, "highest_filled_orbital": {"eV": 2.17, "percent_on_the_guest": 73}, "lowest_empty_orbital": {"eV": 2.74, "percent_on_the_guest": 74}}, "+1": {"nearest_atoms_Å": {"N": [1.97, 1.97, 1.97, 2.08]}, "guest_off_its_site_Å": 0.13, "largest_move_of_a_host_atom_Å": 0.12, "the_cell's_moment_μB": 2, "moment_on_the_guest_μB": 1.56, "highest_filled_orbital": {"eV": 2.46, "percent_on_the_guest": 75}, "lowest_empty_orbital": {"eV": 4.26, "percent_on_the_guest": 65}}, "0": {"no_atom_moved_in_this_functional": true, "nearest_atoms_Å": {"N": [1.99, 1.99, 2.02, 2.16]}, "guest_off_its_site_Å": 0.24, "largest_move_of_a_host_atom_Å": 0.11, "the_cell's_moment_μB": 3, "moment_on_the_guest_μB": 1.94, "highest_filled_orbital": {"eV": 3.01, "percent_on_the_guest": 53}, "lowest_empty_orbital": {"eV": 4.3, "percent_on_the_guest": 66}}, "-1": {"is_settled": false, "nearest_atoms_Å": {"N": [2.04, 2.04, 2.04, 2.34]}, "guest_off_its_site_Å": 0.5, "largest_move_of_a_host_atom_Å": 0.24, "the_cell's_moment_μB": 0, "highest_filled_orbital": {"eV": 3.49, "percent_on_the_guest": 77}, "lowest_empty_orbital": {"eV": 4.87, "percent_on_the_guest": 60}}, "-2": {"is_settled": false, "nearest_atoms_Å": {"N": [2.1, 2.17, 2.17, 2.18]}, "guest_off_its_site_Å": 0.35, "largest_move_of_a_host_atom_Å": 0.38, "the_cell's_moment_μB": 5, "moment_on_the_guest_μB": 2.75, "highest_filled_orbital": {"eV": 3.44, "percent_on_the_guest": 62}, "lowest_empty_orbital": {"eV": 4.84, "percent_on_the_guest": 56}}}}, "HSE06": {"moments_and_shares": "Hirshfeld's and Voronoi's, in our DFT code", "nearest_atoms_of_the_replaced_atom_Å": {"N": [2.02, 2.02, 2.03, 2.07]}, "by_charge": {"+3": {"nearest_atoms_Å": {"N": [1.86, 1.86, 1.86, 1.87]}, "guest_off_its_site_Å": 0.02, "largest_move_of_a_host_atom_Å": 0.18, "the_cell's_moment_μB": 0, "highest_filled_orbital": {"eV": -0.2, "percent_on_the_guest": 0}, "lowest_empty_orbital": {"eV": 3.64, "percent_on_the_guest": 51}}, "+2": {"nearest_atoms_Å": {"N": [1.9, 1.9, 1.94, 1.95]}, "guest_off_its_site_Å": 0.05, "largest_move_of_a_host_atom_Å": 0.15, "the_cell's_moment_μB": 1, "moment_on_the_guest_μB": 0.69, "highest_filled_orbital": {"eV": 2.23, "percent_on_the_guest": 52}, "lowest_empty_orbital": {"eV": 3.89, "percent_on_the_guest": 53}}, "+1": {"nearest_atoms_Å": {"N": [1.96, 1.96, 1.96, 2.08]}, "guest_off_its_site_Å": 0.14, "largest_move_of_a_host_atom_Å": 0.13, "the_cell's_moment_μB": 2, "moment_on_the_guest_μB": 1.41, "highest_filled_orbital": {"eV": 2.5, "percent_on_the_guest": 55}, "lowest_empty_orbital": {"eV": 5.2, "percent_on_the_guest": 36}}, "0": {"nearest_atoms_Å": {"N": [1.98, 1.98, 2.01, 2.18]}, "guest_off_its_site_Å": 0.25, "largest_move_of_a_host_atom_Å": 0.09, "the_cell's_moment_μB": 3, "moment_on_the_guest_μB": 1.86, "highest_filled_orbital": {"eV": 3.25, "percent_on_the_guest": 35}, "lowest_empty_orbital": {"eV": 5.16, "percent_on_the_guest": 37}}, "-1": {"nearest_atoms_Å": {"N": [2.03, 2.03, 2.03, 2.32]}, "guest_off_its_site_Å": 0.48, "largest_move_of_a_host_atom_Å": 0.23, "the_cell's_moment_μB": 0, "highest_filled_orbital": {"eV": 3.75, "percent_on_the_guest": 51}, "lowest_empty_orbital": {"eV": 5.8, "percent_on_the_guest": 28}}, "-2": {"nearest_atoms_Å": {"N": [2.1, 2.16, 2.16, 2.17]}, "guest_off_its_site_Å": 0.33, "largest_move_of_a_host_atom_Å": 0.37, "the_cell's_moment_μB": 5, "moment_on_the_guest_μB": 2.78, "highest_filled_orbital": {"eV": 3.76, "percent_on_the_guest": 39}, "lowest_empty_orbital": {"eV": 5.81, "percent_on_the_guest": 24}}}}, "DD-RSH-CAM": {"moments_and_shares": "Hirshfeld's and Voronoi's, in our DFT code", "nearest_atoms_of_the_replaced_atom_Å": {"N": [2.02, 2.02, 2.03, 2.07]}, "by_charge": {"+3": {"nearest_atoms_Å": {"N": [1.85, 1.86, 1.86, 1.86]}, "guest_off_its_site_Å": 0.03, "largest_move_of_a_host_atom_Å": 0.18, "the_cell's_moment_μB": 0, "highest_filled_orbital": {"eV": -0.23, "percent_on_the_guest": 0}, "lowest_empty_orbital": {"eV": 4.61, "percent_on_the_guest": 50}}, "+2": {"nearest_atoms_Å": {"N": [1.89, 1.89, 1.93, 1.95]}, "guest_off_its_site_Å": 0.04, "largest_move_of_a_host_atom_Å": 0.15, "the_cell's_moment_μB": 1, "moment_on_the_guest_μB": 0.71, "highest_filled_orbital": {"eV": 2.13, "percent_on_the_guest": 51}, "lowest_empty_orbital": {"eV": 4.81, "percent_on_the_guest": 53}}, "+1": {"nearest_atoms_Å": {"N": [1.96, 1.96, 1.96, 2.07]}, "guest_off_its_site_Å": 0.13, "largest_move_of_a_host_atom_Å": 0.12, "the_cell's_moment_μB": 2, "moment_on_the_guest_μB": 1.45, "highest_filled_orbital": {"eV": 2.38, "percent_on_the_guest": 55}, "lowest_empty_orbital": {"eV": 6.1, "percent_on_the_guest": 35}}, "0": {"nearest_atoms_Å": {"N": [1.98, 1.98, 2.01, 2.18]}, "guest_off_its_site_Å": 0.24, "largest_move_of_a_host_atom_Å": 0.08, "the_cell's_moment_μB": 3, "moment_on_the_guest_μB": 1.91, "highest_filled_orbital": {"eV": 3.44, "percent_on_the_guest": 35}, "lowest_empty_orbital": {"eV": 6.09, "percent_on_the_guest": 37}}, "-2": {"nearest_atoms_Å": {"N": [2.1, 2.18, 2.18, 2.19]}, "guest_off_its_site_Å": 0.33, "largest_move_of_a_host_atom_Å": 0.37, "the_cell's_moment_μB": 5, "moment_on_the_guest_μB": 2.88, "highest_filled_orbital": {"eV": 3.85, "percent_on_the_guest": 41}, "lowest_empty_orbital": {"eV": 6.72, "percent_on_the_guest": 20}}}}}, "structure": {"host": {"relaxed_in": "r²SCAN", "relaxed_by": "our DFT code", "cell": {"a": 10.037, "b": 6.322, "c": 7.426, "beta": 132.42}, "sites": [["Sc", "2a", 0, 0, 0], ["Al", "2a", 0.0914, 0, 0.6677], ["Al", "2a", 0.5068, 0, 0.0055], ["Al", "2a", 0.5827, 0, 0.6645], ["Al", "4b", 0.2545, 0.253, 0.5017], ["Al", "4b", 0.3413, 0.2476, 0.1728], ["N", "2a", 0.2063, 0, 1.0004], ["N", "2a", 0.2828, 0, 0.6684], ["N", "2a", 0.7005, 0, 0.0034], ["N", "2a", 0.7621, 0, 0.6476], ["N", "4b", 0.0329, 0.2643, 0.1804], ["N", "4b", 0.4455, 0.2523, 0.5034]], "starting_structure": "an ordered model of a disordered alloy, made by putting other elements into a structure from the Materials Project or the Crystallography Open Database and relaxing it with the learned potential PET-OMat"}, "defect_in_r²SCAN": {"supercell_vectors_Å": [[-5.012, 6.322, 5.48], [5.012, 6.322, -5.48], [-5.026, 6.322, -5.484]], "the_16_nearest_atoms_from_the_guest_by_charge_Å": {"+3": [["N", -0.55, 1.53, 0.9], ["N", -0.55, -1.54, 0.9], ["N", -0.58, 0.0, -1.77], ["N", 1.87, 0.0, -0.01], ["N", -3.06, 0.0, 0.01], ["Al", -2.56, 1.58, 0.93], ["Al", -2.56, -1.58, 0.93], ["Al", 2.55, 1.63, 0.98], ["Al", 2.55, -1.64, 0.98], ["Al", -2.6, 0.0, -1.84], ["Al", 0.05, 1.62, -2.75], ["Al", 0.05, -1.63, -2.75], ["Al", 0.06, 3.2, -0.03], ["Al", 0.06, -3.21, -0.03], ["Al", 0.05, 1.57, 2.8], ["Al", 2.58, 0.0, -1.92]], "+2": [["N", -0.49, 1.63, 0.87], ["N", -0.49, -1.63, 0.87], ["N", -0.57, 0.0, -1.86], ["N", 1.97, 0.0, -0.01], ["N", -2.97, 0.0, -0.02], ["Al", -2.47, 1.6, 0.9], ["Al", -2.47, -1.6, 0.9], ["Al", -2.52, 0.0, -1.88], ["Al", 0.1, 1.59, 2.75], ["Al", 0.1, -1.59, 2.75], ["Al", 2.6, 1.6, 0.94], ["Al", 2.6, -1.6, 0.94], ["Al", 0.09, 1.59, -2.77], ["Al", 0.09, -1.59, -2.77], ["Al", 0.12, 3.21, -0.06], ["Al", 0.12, -3.21, -0.06]], "+1": [["N", -0.43, 1.66, 0.98], ["N", -0.48, 0.0, -1.91], ["N", -0.43, -1.66, 0.98], ["N", 2.08, 0.0, 0.01], ["N", -2.84, 0.0, 0.02], ["Al", -2.35, 1.61, 0.96], ["Al", -2.35, -1.62, 0.96], ["Al", -2.41, 0.0, -1.86], ["Al", 0.19, 1.59, -2.74], ["Al", 0.19, -1.59, -2.74], ["Al", 0.2, 3.18, 0.01], ["Al", 0.2, -3.19, 0.01], ["Al", 0.19, 1.59, 2.78], ["Al", 0.19, -1.59, 2.78], ["Al", 2.66, 1.57, 0.95], ["Al", 2.66, -1.57, 0.95]], "0": [["N", -0.72, -1.44, 1.16], ["N", -0.77, 0.26, -1.82], ["N", 2.0, 0.23, 0.12], ["N", -0.63, 1.78, 1.05], ["Al", -0.04, -1.37, -2.53], ["Al", -0.03, -2.89, 0.09], ["Al", 2.46, -1.39, 1.05], ["Al", 2.49, 0.18, -1.74], ["Al", -2.62, -1.39, 1.07], ["N", -3.15, 0.19, 0.13], ["Al", -2.66, 0.21, -1.73], ["Al", -0.06, 1.8, -2.62], ["Al", -0.06, -1.39, 2.91], ["Al", 2.46, 1.79, 1.08], ["Al", -2.52, 1.76, 1.04], ["Al", -0.06, 3.33, 0.13]], "-1, not settled": [["N", -0.01, -1.77, 1.01], ["N", -0.01, 1.77, 1.01], ["N", -0.13, 0.0, -2.04], ["N", 2.34, 0.0, -0.01], ["N", -2.61, 0.0, -0.05], ["Al", -1.9, -1.55, 0.9], ["Al", -1.9, 1.56, 0.9], ["Al", -2.01, 0.0, -1.87], ["Al", 0.56, -1.57, -2.76], ["Al", 0.56, 1.58, -2.76], ["Al", 0.57, -1.6, 2.75], ["Al", 0.57, 1.61, 2.75], ["Al", 0.58, -3.19, -0.01], ["Al", 0.58, 3.19, -0.01], ["Al", 2.95, -1.54, 0.91], ["Al", 2.95, 1.54, 0.91]], "-2, not settled": [["N", 2.1, 0.0, -0.04], ["N", -1.04, 1.63, 0.98], ["N", -1.04, -1.63, 0.98], ["N", -1.09, 0.0, -1.89], ["Al", 2.2, 1.58, 0.94], ["Al", 2.2, -1.58, 0.94], ["Al", 2.24, 0.0, -1.88], ["Al", -0.31, -1.53, -2.63], ["Al", -0.31, 1.53, -2.63], ["Al", -0.29, -3.04, 0.0], ["Al", -0.29, 3.04, 0.0], ["Al", -0.31, 1.53, 2.68], ["Al", -0.31, -1.53, 2.68], ["Al", -2.88, -1.55, 0.92], ["Al", -2.88, 1.55, 0.92], ["Al", -2.93, 0.0, -1.8]]}}}, "notes": {"on all the methods": ["Charges from +3 to −5 were calculated, in a supercell of 64 atoms whose images lie 9.8 Å apart. There, at one mean-value k-point, away from Γ, VASP relaxed 119 defect structures with PBEsol, and then, with r²SCAN, the best at each charge that the defect held. A relaxation stops, often at its first step in the second functional, once it is predicted to gain under 4 meV more in the first or 8 meV in the second (16 after its first step), and that gain is counted. One that runs out of steps may have up to 50 meV left. The size correction (after Kumagai and Oba) uses a static permittivity of 8.4 to 10.1 by axis. Of the structures in PBEsol, 52 began from random distortions, at charges of +3, +2, +1, 0, −1, −2 and −3. Where PBEsol left other forms near the best there, the lowest few were relaxed in r²SCAN too. Last, ten in PBEsol began from the best structure of a nearby charge. That stage, with its finds carried to nearby charges, lowered the first supercell's own state by 0.18 eV at 0.", "Only the nearest neighbours are listed, so longer bonds may be left out.", "Every value leaves out spin–orbit coupling, which in r²SCAN hardly changes the host's gap. It is strong in the 5d shell of W, so any level or spin that involves that shell is less sure.", "The host was relaxed with its symmetry kept. On a coarser k-mesh that both codes took, VASP's gap with the supercell's PAW files differs from our DFT code's in HSE06 by −0.011 eV (−0.2%), and in DD-RSH-CAM by −0.051 eV (−0.8%). The conduction-band bottom is set by our DFT code's gap, so depths below it from VASP's cells would change by as much against VASP's own.", "DD-RSH-CAM's share of exact exchange comes from the electronic permittivity in r²SCAN, and wasn't made self-consistent. Fitted to the screening in the random-phase approximation on r²SCAN's bands, its inverse range is 1.42 Å⁻¹.", "The search can still miss a lower structure. In 91 settled defects of a random sample, twelve further random starting structures at each charge that they held lowered the least energy at some Fermi level by over 0.1 eV in 11, in r²SCAN's first supercell. The median of those falls was 0.4 eV (17% of the gap), and the largest 1.9 eV. Counting unstable charges too, 27 of 424 states fell by over 0.1 eV. This record's values include no such further random structures.", "At a charge of 0, the stage with random starts replaced the search's earlier state, for a gain of under 0.5 eV. That earlier state didn't go on to any larger supercell or hybrid, where it could be the lower. ", "To scale any error here, 0.1 eV is 1.9% of this crystal's gap in HSE06. The tests and other runs of ours that the methods' notes cite mostly used earlier builds of the programs."], "on r²SCAN": ["Aligned by the mean electrostatic potential, HSE06's valence-band top lies 0.62 eV below r²SCAN's, and its conduction-band bottom 0.05 eV above r²SCAN's, whose gap is 4.67 eV with the supercell's settings. Unless it is said below, a deep level stays put while those edges move, so its depth changes by that edge's shift.", "With r²SCAN, VASP also relaxed the states that are stable or nearly so in a larger supercell, of 128 atoms whose images lie 11.9 Å apart, and corrected them likewise. That changed their energies by −0.06 eV at +3, −0.02 eV at +2, −0.02 eV at +1, +0.01 eV at 0, −0.01 eV at −1, +0.07 eV at −2 and +0.35 eV at −3. The results include those changes, while the structures and the relaxation that follows a capture are the first cell's. Any other charge takes the change of the nearest one that was repeated. Counting from the valence-band top, the first cell alone gave (+3/+2) at 1.99 eV; (+2/+1) at 2.62 eV; (+1/0) at 4.17 eV; (0/−2) at 4.98 eV.", "At a charge of +3, it has 4 N at 1.86 Å, where Sc had 4 N at 2.02 to 2.07 Å. At a charge of +2, with one unpaired electron and 87% of the atoms' spin on one W, it has 4 N at 1.91 to 1.97 Å, where Sc had 4 N at 2.02 to 2.07 Å. At a charge of +1, with two unpaired electrons and 88% of the atoms' spin on one W, it has 4 N at 1.97 to 2.08 Å, where Sc had 4 N at 2.02 to 2.07 Å. At a charge of 0, with three unpaired electrons and 81% of the atoms' spin on one W, it has 4 N at 1.99 to 2.16 Å, where Sc had 4 N at 2.02 to 2.07 Å. At a charge of −1, it has 4 N at 2.04 to 2.34 Å, where Sc had 4 N at 2.02 to 2.07 Å, and lies 0.5 Å off the site.", "At a charge of −3 it or the atoms near it can rearrange, but the best such structure that was found misses being stable by 0.44 eV where it comes nearest: it has 1 N at 1.80 Å, where Sc had 4 N at 2.02 to 2.07 Å (of which 3 N are now 2.29 Å away), and lies 0.6 Å off the site.", "These energies put the crystal 84 meV per atom above its competing phases of other formulas, so it is taken as level with them, which narrows the chemical potentials' range or fixes them.", "Of that relaxation, 0.25 eV is the correction for the cell's size, mostly for the ions' polarisation beyond it. The motion and its forces are only those within the cell. By the forces that set off that motion, the phonons' mean energy is 93 meV, and so the Huang–Rhys factor is 7.2. That makes the band 0.59 eV wide at half its height in the cold, and 0.61 eV at 300 K. The two states' parabolas cross 1.6 eV up, which is the classical barrier to capture without light. Any error in HSE06's gap passes into these energies. Stiff modes rule the phonons' mean energy, so the Huang–Rhys factor is a lower bound. This isn't the light of a transition within W's own d or f shells, which wasn't calculated. In our tests of an earlier version of this method in GaN, emission peaks were 0.15 to 0.9 eV too low, or 4 to 26% of its gap.", "Where W has a partly filled d or f shell, its levels are less sure, since r²SCAN misplaces such a shell. The spin isn't settled, since in the first supercell, with two unpaired electrons the charge of −1 lies only about 0.09 eV higher than with none; and with one unpaired electron the charge of −2 lies only about 0.10 eV higher than with five.", "With the Fermi level at the valence-band top, the formation energy is 25.17 eV at a charge of −4 and 31.59 eV at −5. By these runs those charges are never stable, and in a larger cell the defect may not keep them.", "N₂ is taken as no richer than at 1000 K and 1 bar, and all else is at 0 K. With the Fermi level less than 1.95 eV above the valence-band top its energy is below zero, so it would form until it had pushed the Fermi level back. No growth is in equilibrium with so unstable a crystal. ", "The size correction reaches 2.3 eV in the first supercell, so the energy at a charge of +3 and −3 is less sure. The charge −1 is stable by only 0.03 eV, which is within this method's error, so it may not be stable at all. Its structure at a charge of −2 isn't described here, and may differ by bonds that are broken or made. HSE06 often makes so wide a gap too narrow, by a few tenths of an eV or, in the widest, by over 2 eV, so levels may lie further from one edge or both than is given, and one just inside the true gap may be missed. The edges' error also passes into the formation energies of charged states, and of those with a shallow or localised carrier.", "The chemical potentials rest on energies at 0 K in r²SCAN, by our DFT code, of the elements, the host and any competing phases, each relaxed within its symmetry and searched for lower magnetic states in small cells. Those phases were picked from lists of known and predicted crystals by earlier calculations and learned potentials' estimates, so one may have been missed. Unmeasured cells that seem to be only the host with a little of the guest weren't counted."], "on HSE06": ["Our DFT code then relaxed the perfect cell and 13 of the defect's structures in HSE06, on the same lattice. The perfect cell's atoms moved by up to 0.01 Å, which gained 0.01 eV, and the defect's structures were given the same moves beforehand. The valence-band top and the gap of 5.35 eV are HSE06's by our DFT code for the crystal's own cell, whose atoms were relaxed likewise, but on a k-mesh and with its symmetry kept. That hardly changed the gap.", "At each structure's end our DFT code searched for a lower electronic state, with the net spin free. The atoms were held in that search, so it can miss a state that is lower only once they have moved. For the states that count it found none more than 0.03 eV lower.", "With r²SCAN, VASP also relaxed the states that are stable or nearly so in a larger supercell, of 128 atoms whose images lie 11.9 Å apart, and corrected them likewise. That changed their energies by −0.06 eV at +3, −0.02 eV at +2, −0.02 eV at +1, +0.01 eV at 0, −0.01 eV at −1, +0.07 eV at −2 and +0.35 eV at −3. HSE06 wasn't run in that cell, and its energies at those charges are given the same changes. Any other charge takes the change of the nearest one that was repeated.", "As the Fermi level rises through the gap, the defect's charge goes from +3 to +2, then +1, then 0, then −1, then −2. (+3/+2) lies 1.95 eV above the valence-band top and 3.40 eV below the conduction-band bottom. (+2/+1) lies 2.56 eV above the valence-band top and 2.78 eV below the conduction-band bottom. (+1/0) lies 4.15 eV above the valence-band top and 1.20 eV below the conduction-band bottom. (0/−1) lies 4.94 eV above the valence-band top and 0.40 eV below the conduction-band bottom. (−1/−2) lies 5.00 eV above the valence-band top and 0.35 eV below the conduction-band bottom.", "Counting from the valence-band top, the study from r²SCAN's energies, in the same gap, has (+3/+2) at 2.03 eV; (+2/+1) at 2.61 eV; (+1/0) at 4.19 eV; (0/−1) at 4.99 eV; (−1/−2) at 5.04 eV.", "The defect's own relaxation in HSE06 gained 0.01 eV at +3, 0.01 eV at +2, 0.00 eV at +1, 0.01 eV at 0, 0.01 eV at −1, 0.01 eV at −2, 0.01 eV at −3, 0.03 eV at −4 and 0.05 eV at −5.", "At a charge of +2 the defect can capture an electron from the conduction-band bottom, which frees 2.78 eV. The atoms then move, by 1.8 amu^½ Å in mass-weighted distance, and give 0.76 eV to phonons, so the emission peaks at 2.02 eV. Of that relaxation, 0.24 eV is the correction for the cell's size, mostly for the ions' polarisation beyond it. The motion and its forces are only those within the cell. By the forces that set off that motion, the phonons' mean energy is 94 meV, and so the Huang–Rhys factor is 8.1. That makes the band 0.63 eV wide at half its height in the cold, and 0.65 eV at 300 K. The two states' parabolas cross 1.3 eV up, which is the classical barrier to capture without light. Any error in HSE06's gap passes into these energies. Stiff modes rule the phonons' mean energy, so the Huang–Rhys factor is a lower bound. This isn't the light of a transition within W's own d or f shells, which wasn't calculated. This hybrid's light, as it's calculated here, wasn't checked against measurement.", "Where W has a partly filled d or f shell, its levels are less sure, since its starting structures and spins come from semilocal functionals, and a hybrid too can misplace such a shell.", "The charge −1 is stable by only 0.03 eV, which is within this method's error, so it may not be stable at all. HSE06 often makes so wide a gap too narrow, by a few tenths of an eV or, in the widest, by over 2 eV, so levels may lie further from one edge or both than is given, and one just inside the true gap may be missed."], "on DD-RSH-CAM": ["Our DFT code then relaxed the perfect cell and 13 of the defect's structures in DD-RSH-CAM, on the same lattice. The perfect cell's atoms moved by up to 0.01 Å, which gained 0.01 eV, and the defect's structures were given the same moves beforehand. The valence-band top and the gap of 6.00 eV are DD-RSH-CAM's by our DFT code for the crystal's own cell, whose atoms were relaxed likewise, but on a k-mesh and with its symmetry kept. That hardly changed the gap. DD-RSH-CAM's share of exact exchange falls from 100% at short range to 22% at long range, which is the inverse of the crystal's electronic permittivity, and is half way between at 0.3 Å.", "At each structure's end our DFT code searched for a lower electronic state, with the net spin free. The atoms were held in that search, so it can miss a state that is lower only once they have moved. For the states that count it found none more than 0.03 eV lower.", "With r²SCAN, VASP also relaxed the states that are stable or nearly so in a larger supercell, of 128 atoms whose images lie 11.9 Å apart, and corrected them likewise. That changed their energies by −0.06 eV at +3, −0.02 eV at +2, −0.02 eV at +1, +0.01 eV at 0, −0.01 eV at −1, +0.07 eV at −2 and +0.35 eV at −3. DD-RSH-CAM wasn't run in that cell, and its energies at those charges are given the same changes. Any other charge takes the change of the nearest one that was repeated.", "As the Fermi level rises through the gap, the defect's charge goes from +3 to +2, then +1, then 0, then −2. (+3/+2) lies 2.38 eV above the valence-band top and 3.62 eV below the conduction-band bottom. (+2/+1) lies 2.96 eV above the valence-band top and 3.05 eV below the conduction-band bottom. (+1/0) lies 4.68 eV above the valence-band top and 1.33 eV below the conduction-band bottom. (0/−2) lies 5.52 eV above the valence-band top and 0.49 eV below the conduction-band bottom. It takes more than one electron at once (negative U), and there the charge −1 lies 0.13 eV higher.", "Counting from the valence-band top, the study from r²SCAN's energies, in HSE06's gap of 5.3 eV, has (+3/+2) at 2.03 eV; (+2/+1) at 2.61 eV; (+1/0) at 4.19 eV; (0/−1) at 4.99 eV; (−1/−2) at 5.04 eV.", "The defect's own relaxation in DD-RSH-CAM gained 0.01 eV at +3, 0.02 eV at +2, 0.00 eV at +1, 0.01 eV at 0, 0.03 eV at −1, 0.02 eV at −2, 0.01 eV at −3, 0.04 eV at −4 and 0.07 eV at −5.", "At a charge of +2 the defect can capture an electron from the conduction-band bottom, which frees 3.05 eV. The atoms then move, by 1.6 amu^½ Å in mass-weighted distance, and give 0.80 eV to phonons, so the emission peaks at 2.25 eV. Of that relaxation, 0.24 eV is the correction for the cell's size, mostly for the ions' polarisation beyond it. The motion and its forces are only those within the cell. By the forces that set off that motion, the phonons' mean energy is 96 meV, and so the Huang–Rhys factor is 8.3. That makes the band 0.65 eV wide at half its height in the cold, and 0.67 eV at 300 K. The two states' parabolas cross 1.6 eV up, which is the classical barrier to capture without light. Any error in DD-RSH-CAM's gap passes into these energies. Stiff modes rule the phonons' mean energy, so the Huang–Rhys factor is a lower bound. This isn't the light of a transition within W's own d or f shells, which wasn't calculated. This hybrid's light, as it's calculated here, wasn't checked against measurement.", "Where W has a partly filled d or f shell, its levels are less sure, since its starting structures and spins come from semilocal functionals, and a hybrid too can misplace such a shell."]}, "run_times": ["HSE06 single point, with a search for lower states, in our DFT code, 2 runs (64 atoms): 113 to 181 s each on 8 vCPUs (AMD EPYC, Intel Xeon).", "HSE06 relaxation, with a search for lower states, in our DFT code, 14 runs (64 atoms): 65 to 1,292 s each on 8 vCPUs (AMD EPYC, Intel Xeon).", "HSE06 band edges of the host in our DFT code (16 atoms): 15 s on 16 vCPUs (AMD EPYC).", "HSE06 relaxation of the host's own cell in our DFT code (16 atoms): 73 s on 8 vCPUs (Intel Xeon).", "HSE06 band edges of the host in our DFT code (16 atoms): 43 s on 8 vCPUs (AMD EPYC).", "DD-RSH-CAM single point, with a search for lower states, in our DFT code, 2 runs (64 atoms): 198 to 376 s each on 8 vCPUs (AMD EPYC, Intel Xeon).", "DD-RSH-CAM relaxation, with a search for lower states, in our DFT code, 14 runs (64 atoms): 95 to 2,288 s each on 8 vCPUs (AMD EPYC, Intel Xeon).", "DD-RSH-CAM band edges of the host in our DFT code (16 atoms): 23 s on 16 vCPUs (AMD EPYC).", "DD-RSH-CAM relaxation of the host's own cell in our DFT code (16 atoms): 127 s on 8 vCPUs (Intel Xeon).", "DD-RSH-CAM band edges of the host in our DFT code (16 atoms): 192 s on 8 vCPUs (Intel Xeon).", "HSE06 single point of a reference in our DFT code, 2 runs (1 to 2 atoms): 24 to 32 s each on 8 vCPUs (AMD EPYC).", "r²SCAN single point, with a search for lower states, in our DFT code, 7 runs (64 atoms): 20 to 171 s each on 8 vCPUs (AMD EPYC, Intel Xeon).", "r²SCAN single point of a reference in our DFT code, 2 runs (1 to 2 atoms): 6 to 8 s each on 8 vCPUs (AMD EPYC).", "G₀W₀ of the host in our DFT code (16 atoms): 19 s on 16 vCPUs (AMD EPYC).", "G₀W₀ of a doped supercell in our DFT code (64 atoms): 31 s on 16 vCPUs (Intel Xeon)."]}